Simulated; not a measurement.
{"formula": "V3Si", "space_group": "Pm-3n", "property": "relaxed structure and ground state", "method": {"name": "PBE", "program": "VASP 6.6.1", "in_general": "The crystal is relaxed with density functional theory in VASP, a plane-wave PAW code, using PBE, a GGA functional, with spin. DFT starts from a learned potential's guess (PET-MAD or PET-OMat) where that lies near the starting structure, and from the starting structure too where the guess goes far. A few collinear magnetic orders are tried wherever a moment survives, and the relaxation keeps the starting symmetry unless such an order lowers it. All this is at 0 K, for perfectly ordered crystals, without zero-point energy, spin–orbit coupling, a Hubbard U or long-range dispersion forces. VASP gives the energies, forces and stresses, and our own optimiser moves the atoms and the cell, with the stress corrected for the finite cutoff."}, "structure": {"cell": {"a": 4.701}, "sites": [["V", "6c", 0.25, 0, 0.5], ["Si", "2a", 0, 0, 0]], "relaxed_in": "PBE", "starting_structure": "a measured one from the Crystallography Open Database", "before_relaxation": {"space_group": "Pm-3n", "cell": {"a": 4.732}, "sites": [["V", "6c", 0.25, 0, 0.5], ["Si", "2a", 0, 0, 0]]}}, "values": {"volume_Å3_per_atom": 12.99, "density_g_per_cm3": 5.78, "formation_energy_eV_per_atom": -0.465, "band_gap_eV": 0.0, "magnetic_order": "none"}, "measured": ["Measured at an unlisted temperature: a = 4.732 Å (Kitchingman et al., Journal of Applied Crystallography 12, 473, 1979; COD 2300555). The relaxed volume is 1.9% smaller."], "notes_on_the_results": {"notes": ["Relaxed V₃Si: space group Pm-3n, 8 atoms in the primitive cell, 12.99 Å³ per atom, 5.78 g/cm³", "Neighbours: V has 10 V (2 at 2.35 and 8 at 2.88 Å) and 4 Si at 2.63 Å. Si has 12 V at 2.63 Å [icosahedron].", "Formation energy: −0.465 eV per atom, from bcc V (space group Im-3m) and Si (space group Fd-3m).", "Magnetism: no moments. No lower state came from starting with parallel or opposed spins. The first, coarse run had moments, which died in the relaxation.", "Band gap (PBE): none, so it is a metal. The density of states at the Fermi level, averaged over about 0.1 eV, is 1.92 per eV per atom."]}, "run_times": {"this_calculation": ["VASP, PBE single point, 6 runs (8 atoms): from 21 s (54 k-points, spin-polarised, light settings) to 63 s (256 k-points, spin-polarised, light settings) on 16 vCPUs, summing to 4.1 min.", "VASP, PBE single point, 3 runs (16 atoms, 128 k-points, spin-polarised, light settings): 1.8 to 3.0 min each on 32 vCPUs, summing to 7.3 min.", "The learned potential PET-OMat, finite-difference Hessian to precondition DFT's relaxation, 2 runs (8 atoms): 13 to 14 s each on 4 vCPUs (Intel Xeon).", "VASP, PBE relaxation, 2 runs (8 atoms, 256 k-points, spin-polarised, 3 steps): 1.7 to 1.9 min each on 16 vCPUs.", "VASP, PBE single point with band energies (8 atoms, 500 k-points, bands at 72 k-points): 57 s on 16 vCPUs (Intel Xeon).", "Together these used 6.2 vCPU-hours."]}}